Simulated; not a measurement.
{"formula": "Zr5Sn2Si2", "space_group": "Cmce", "property": "optical response and colour of a metal", "method": {"name": "r²SCAN", "program": "dft", "known_error": "In our tests on 21 metals, its reflectance near 633 nm missed the measured one by 4 percentage points in the median, but by 19 to 28 in copper, TiN and AuAl₂, and in an earlier test by 38 in VN."}, "notes": ["The spectrum is that of independent particles, without local fields or spin–orbit coupling. The free electrons' damping isn't calculated, but taken as 0.1 eV. The transitions between bands are smeared by 0.1 eV, and their lifetimes, which would smooth peaks and dips, are left out.", "A reflectance is a flat surface's at normal incidence, and the colour is that of its mirror reflection in daylight. They and ε are means over polarisations. The film is free-standing and has that mean ε, and the sunlight is AM1.5G. The sphere is far smaller than the wavelength, and a value for a range is a mean over photon energy.", "The lowest plasmon is taken as the first energy at which ε₁ rises through zero with an ε₂ under 2, or under 5 if that zero is sharp. The strongest peak of energy loss can lie far higher. Over 8 eV ε₁ often grazes zero, so the plasmon can be many eV wide, and another zero could have counted. Its energy hasn't been tested against measurement."], "structure": {"cell": {"a": 14.348, "b": 7.302, "c": 7.202}, "sites": [["Zr", "4a", 0, 0, 0], ["Zr", "16g", 0.1228, 0.1708, 0.3277], ["Sn", "8d", 0.2137, 0, 0], ["Si", "8f", 0, 0.1227, 0.6227]], "relaxed_in": "r²SCAN", "starting_structure": "a calculated one from the Alexandria database"}, "values": {"unscreened_plasma_energy_of_free_electrons_eV": 2.77, "least_unscreened_plasma_energy_over_polarisations_eV": 1.95, "polarisation_of_plasmon_and_onset": "along b", "lowest_plasmon_eV": 16.65, "interband_onset_eV": null, "reflectance_percent": {"450 nm": 44, "550 nm": 46, "633 nm": 46, "650 nm": 47}, "permittivity_at_633_nm": {"ε1": 4.3, "ε2": 16}, "interband_ε2": {"0.5 eV": 48, "0.75 eV": 32, "1 eV": 27, "1.25 eV": 29, "1.5 eV": 22, "2 eV": 15, "3 eV": 14, "5 eV": 9.9}, "colour_CIELAB": {"L*": 74, "a*": -1, "b*": 2, "C*": 2}, "sunlight_absorbed_by_an_opaque_piece_percent": 48, "daylight_through_a_10_nm_film_percent": 28, "width_of_hyperbolic_range_eV": 0.0, "absorption_of_a_small_sphere_in_water_um2_per_um3": {"400 to 700 nm": 14, "700 to 1350 nm": 5.7}, "mean_interband_ε2_from_800_to_2500_nm": 30}, "ground_state": {"method": "r²SCAN", "program": "dft", "energy_above_hull_meV_per_atom": 64, "magnetic_order": "none"}, "notes_on_the_results": {"notes": ["The free electrons' plasma energy is 2.77 eV (2.0 along a, 3.1 along b and 3.1 along c). The plasmon is given for light polarised along b, where the crystal conducts best. That polarisation's ε₁ first rises through zero at 0.88 eV, but with an ε₂ of 29 that is too damped to count as a plasmon. The lowest zero that is sharp, or has little loss, is the plasmon at 16.65 eV.", "For light polarised along b, the ε₂ of the transitions between bands is already over 1 at 0.3 eV, the lowest energy that is looked at, so no onset is given. A clear window, in which it stays under 1 just above the plasmon, is looked for only where the plasmon lies under 5 eV.", "At 633 nm, depending on the polarisation, it reflects 43% along a, 47% along b and 48% along c, a contrast of 5 points.", "The absorption of a small sphere of it in water has no strong, clear peak between 0.5 and 5 eV, but rises to 47 μm² per μm³ by 5 eV. The sphere's plasmon needs ε₁ near −3.5 and a small ε₂.", "From 4.50 eV to 5.41 eV, ε₁ is negative for one polarisation and positive for another, and that is the widest of several such stretches. But to count as hyperbolic it has to be larger in size than ε₂ in both, and no such range is 0.05 eV wide. Within that stretch it comes nearest at 5.00 eV, where ε is −1.0 + 11i along a, 0.18 + 9.2i along b and 1.1 + 10i along c."]}, "run_times": {"this_property": ["r²SCAN single point with independent-particle optics (18 atoms, 144 k-points, 36-point k-mesh for the optics, 255 bands, k·p interpolation between the k-points): 29 s on 16 vCPUs (AMD EPYC)."]}}